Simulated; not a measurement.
{"subject": "Diffusion of one Cu adatom on Cu(110) under 1.5% of biaxial compression", "series": ["Adatoms on Cu(110) under 1.5% of biaxial compression, in which the adatom changes", "Cu adatoms on Cu(110), under strain, in which the biaxial strain changes"], "substrate": "The cell has Cu₈₄ and one adatom, in 9.92 × 10.52 Å at 90°, and is 23.1 Å high. It was cut from the fcc crystal (a = 3.561 Å in r²SCAN+rVV10), with close-packed rows along x, and its lowest 36 atoms are held. The clean slab was relaxed in each semilocal method, also from one random shake, which found nothing lower by over 0.02 eV. No other reconstruction was tried, whatever the real face does.", "method": {"r²SCAN+rVV10": "Plane-wave PAW in the DFT code, with a cutoff of 450 eV (the middle of a smooth one), 3 × 3 k-points centred on Γ, Gaussian smearing of 0.15 eV extrapolated to zero, and a dipole correction. Sites and saddles were run without spin, unless a test of each found a lower magnetic state. Each site and saddle is converged to 0.03 eV/Å on DFT's own forces, and each saddle's DFT curvature along its path is negative or nearly zero, unless a doubt says otherwise. Forces had an SCF tolerance of 1e-6 eV an atom, which is looser than the default. Each energy had the default, and the program's search for lower electronic states.", "PBEsol": "Converged in the same way at its own lattice constant (+0.1%), with a cutoff of 420 eV. Its points began at r²SCAN+rVV10's, and it had no search of its own for other sites or paths.", "RPBE": "Converged in the same way at its own lattice constant (+3.2%), with a cutoff of 420 eV. Its points began at r²SCAN+rVV10's, and it had no search of its own for other sites or paths.", "search": "The learned potential PET-MAD-S v1.6.0, corrected to this case's 15 r²SCAN+rVV10 points, proposed the structures. From 6 unlike places it found 1 site and traced 2 paths between sites, and 2 exchanges with one surface atom, of which DFT followed the lowest if it came within about 0.6 eV of the hops. Every energy here is DFT's, but which sites a saddle joins, and the stability of each point in other directions, rest on that corrected potential.", "left_out": "The energies have no zero-point or thermal part, and no spin–orbit coupling. The cell is neutral, and the surface has no defects but those named."}, "known_errors": ["No measurement on a strained, capped, alloyed or partly covered metal was compared. Against 87 measured barriers on flat faces, mostly of metals, r²SCAN+rVV10's median error is 26% (0.08 eV), more often too high than too low, which misses our mark of 20%. Between cases that share an adatom or a substrate and differ by over 0.1 eV, it has the right order in 169 of 186 pairs, with a mean error of 47% of the mean difference. The measurements have errors too, and those of different laboratories sometimes differ severalfold. On the 67 that all three have, the median errors are 25% in r²SCAN+rVV10, 26% in PBEsol and 19% in RPBE.", "Against 26 measured adsorption energies of metal atoms, nearly all on metals, r²SCAN+rVV10's median error is 26% (0.53 eV; always guessing the measured median gives 15%), and it binds too strongly in 21. That misses our mark of 10%.", "A harder search from other starts, begun on another potential, was made for 24 random cases of this sort. It changed none of 31 barriers by over 0.03 eV, and 2 more had a value in only one of the searches. Rearranged structures are only met by chance, and it met one over 0.1 eV below the usual search's lowest in 1 of those cases. In one its lowest site was 1.6 eV (20%) higher.", "In 15 random cases on flat metals, two more layers with a finer k-mesh and more vacuum changed barriers by a mean of 0.01 eV (2% of their mean size) and at most 0.03 eV, and adsorption energies by a mean of 0.04 eV (1% or less of their mean size) and at most 0.14 eV. In 1 case the larger cell gave no barrier. In one more the two cells' lowest sites were unlike structures, 2.8 eV apart.", "In 11 random cases on flat metals, a wider cell changed barriers by a mean of 0.01 eV (3% of their mean size) and at most 0.07 eV, and adsorption energies by a mean of 0.04 eV (1% of their mean size) and at most 0.11 eV. In one more the two cells' lowest sites were unlike structures, 1.1 eV apart."], "meanings": "An adsorption energy is from the clean slab and the free atom, and is negative where the atom binds. A barrier for hopping is the highest saddle on the lowest route that was found from the adatom's lowest site to a copy of it, less that site's energy. A structure counts as rearranged, and not as a site, if an atom of the slab has left its place, or if the adatom lies over 2 Å below where it would touch the slab from above (by covalent radii). In an exchange the adatom takes a surface atom's place, and that atom becomes the adatom. Its barrier also counts from the lowest site.", "energies_eV": {"barrier for hopping, in the easiest direction": {"r²SCAN+rVV10": 0.329, "PBEsol": 0.341, "RPBE": 0.281}, "barrier for hopping, in any other direction": {"r²SCAN+rVV10": 1.303, "PBEsol": 1.304, "RPBE": 1.005}, "barrier for exchange with a surface atom": {"r²SCAN+rVV10": 0.331, "PBEsol": 0.344, "RPBE": 0.276}, "adsorption energy": {"r²SCAN+rVV10": -3.697, "PBEsol": -3.658, "RPBE": -2.742}}, "agreement_between_methods": ["The barrier for hopping spans 0.060 eV among these 3 methods, or 19% of their mean size.", "The adsorption energy spans 0.955 eV among these 3 methods, or 28% of their mean size.", "Of the easiest hop and exchange, the two lie within 0.02 eV in r²SCAN+rVV10, PBEsol and RPBE.", "They agree on the sign of each energy that more than one of them gives."], "rates_per_second": {"about": "At 25, 100, 250 and 400 °C, for crossing one copy of that saddle from the site that its barrier counts from, by transition-state theory with no tunnelling or recrossing. Every method takes r²SCAN+rVV10's prefactors, which treat the adatom alone, on a held slab, as a quantum harmonic oscillator. The prefactors haven't been checked against measurements, and an error of 0.1 eV in a barrier changes a rate 49-fold at 25 °C and 5.6-fold at 400 °C.", "hopping, in the easiest direction": {"prefactor": "2.6e12, 2.6e12, 2.6e12, 2.6e12 (from vibrations of 3.0, 4.7 and 5.3 THz at the site, and 5.0 and 5.8 THz across the saddle)", "r²SCAN+rVV10": "7.0e6, 9.2e7, 1.7e9, 8.8e9", "PBEsol": "4.4e6, 6.3e7, 1.3e9, 7.2e9", "RPBE": "4.6e7, 4.1e8, 5.0e9, 2.0e10", "fastest_over_slowest": "10, 6.5, 3.8, 2.8"}, "hopping, in any other direction": {"prefactor": "4.1e12, 4.1e12, 4.1e12, 4.1e12 (from vibrations of 3.0, 4.7 and 5.3 THz at the site, and 3.3 and 5.5 THz across the saddle)", "r²SCAN+rVV10": "3.9e-10, 1.0e-5, 1.1e0, 7.2e2", "PBEsol": "3.8e-10, 1.0e-5, 1.1e0, 7.0e2", "RPBE": "4.3e-5, 1.1e-1, 8.5e2, 1.2e5", "fastest_over_slowest": "1.1e5, 1.1e4, 7.6e2, 1.7e2"}, "exchange with a surface atom": {"prefactor": "2.6e12, 2.6e12, 2.6e12, 2.6e12 (assumed to be that for hopping in the easiest direction, so these rates may be tenfold off or more)", "r²SCAN+rVV10": "6.5e6, 8.7e7, 1.7e9, 8.5e9", "PBEsol": "3.9e6, 5.8e7, 1.2e9, 6.8e9", "RPBE": "5.5e7, 4.8e8, 5.6e9, 2.2e10", "fastest_over_slowest": "14, 8.3, 4.5, 3.2"}}, "routes_in_r²SCAN+rVV10": {"barrier for hopping, in the easiest direction": "The route runs along the close-packed rows. On the corrected potential the route has 1 move, of 2.5 Å, and advances by (2.5, 0.0) Å.", "barrier for hopping, in any other direction": "The route runs across the close-packed rows. On the corrected potential the route has 1 move, of 3.5 Å, and advances by (0.0, -3.5) Å.", "barrier for exchange with a surface atom": "On the corrected potential the Cu atom that is pushed out ends 4.3 Å from where the adatom was, across the close-packed rows."}, "sites_and_saddles_in_r²SCAN+rVV10": {"lowest site": {"place": "a hollow of the trough", "nearest_neighbours_A": "1 Cu at 2.34, 4 Cu at 2.43", "height_over_the_clean_slab's_outermost_atom_A": 1.12, "most_displaced_atom_of_the_slab": "Cu, by 0.06 Å", "adatom's_Bader_charge_e": -0.03, "adatom's_Hirshfeld_moment_muB": 0.0, "change_in_the_work_function_eV": -0.05, "atoms_around_the_adatom_A": "Cu 0.00 0.00 0.00; Cu 0.00 0.00 -2.34; Cu -1.24 1.79 -1.08; Cu 1.24 1.79 -1.08; Cu 1.24 -1.79 -1.08; Cu -1.24 -1.79 -1.08; Cu -2.48 0.00 -2.26; Cu 2.48 0.00 -2.26; Cu -1.24 1.76 -3.59; Cu 1.25 -1.76 -3.59; Cu 1.25 1.76 -3.59; Cu -1.24 -1.76 -3.59"}, "saddle of the hop in the easiest direction": {"energy_over_the_lowest_site_eV": 0.329, "place": "a long bridge, in the trough", "nearest_neighbours_A": "2 Cu at 2.29, 2 Cu at 2.49", "height_over_the_clean_slab's_outermost_atom_A": 1.09, "most_displaced_atom_of_the_slab": "Cu, by 0.25 Å", "adatom's_Bader_charge_e": 0.01, "adatom's_Hirshfeld_moment_muB": 0.0, "change_in_the_work_function_eV": -0.08, "adatom's_rough_share_of_the_motion_along_the_path": 0.9, "atoms_around_the_adatom_A": "Cu 0.00 0.00 0.00; Cu 0.00 2.01 -1.10; Cu 0.00 -2.01 -1.10; Cu 1.22 0.00 -2.18; Cu -1.22 0.00 -2.18; Cu 2.45 -1.78 -1.05; Cu 2.45 1.78 -1.05; Cu -2.45 -1.78 -1.05; Cu -2.45 1.78 -1.05; Cu 0.00 -1.76 -3.57; Cu 0.00 1.76 -3.57"}, "saddle of the hop in another direction": {"energy_over_the_lowest_site_eV": 1.303, "place": "a short bridge, on a row", "nearest_neighbours_A": "2 Cu at 2.30", "height_over_the_clean_slab's_outermost_atom_A": 1.95, "most_displaced_atom_of_the_slab": "Cu, by 0.03 Å", "adatom's_Bader_charge_e": -0.03, "adatom's_Hirshfeld_moment_muB": 0.0, "change_in_the_work_function_eV": -0.14, "adatom's_rough_share_of_the_motion_along_the_path": 0.97, "atoms_around_the_adatom_A": "Cu 0.00 0.00 0.00; Cu -1.26 0.00 -1.93; Cu 1.26 0.00 -1.93; Cu 0.00 -1.75 -3.11; Cu 0.00 1.76 -3.11; Cu 1.24 -3.50 -1.94; Cu -1.24 -3.50 -1.94; Cu 1.24 3.50 -1.94; Cu -1.24 3.50 -1.94; Cu 3.72 0.00 -1.94; Cu -3.72 0.00 -1.94"}, "saddle of the exchange": {"energy_over_the_lowest_site_eV": 0.331, "nearest_neighbours_A": "1 Cu at 2.34, 1 Cu at 2.35, 1 Cu at 2.36, 1 Cu at 2.52, 1 Cu at 2.55, 1 Cu at 2.66", "height_over_the_clean_slab's_outermost_atom_A": 0.47, "most_displaced_atom_of_the_slab": "Cu, by 1.75 Å, with its neighbours 1 Cu at 2.32, 1 Cu at 2.34, 1 Cu at 2.37, 1 Cu at 2.53, 1 Cu at 2.56 Å", "adatom's_Bader_charge_e": -0.02, "adatom's_Hirshfeld_moment_muB": 0.0, "change_in_the_work_function_eV": 0.0, "adatom's_rough_share_of_the_motion_along_the_path": 0.42, "atoms_around_the_adatom_A": "Cu 0.00 0.00 0.00; Cu 0.47 -2.26 0.41; Cu -1.24 0.97 -1.74; Cu 1.30 0.97 -1.72; Cu -2.37 -0.76 -0.42; Cu 2.38 -0.82 -0.42; Cu 0.02 2.62 -0.46; Cu 0.04 -0.80 -2.92; Cu -1.16 -2.53 -1.55; Cu 1.29 -2.58 -1.74; Cu -2.46 2.66 -0.46; Cu 2.51 2.67 -0.46; Cu -2.44 -0.83 -2.93; Cu 2.52 -0.81 -2.95; Cu 0.03 2.71 -2.97; Cu -3.70 0.92 -1.64; Cu 3.74 0.91 -1.62"}}, "clean_surface": {"work_function_eV": {"r²SCAN+rVV10": 4.38, "PBEsol": 4.43, "RPBE": 4.14}, "top_layer's_d_band_centre_from_the_Fermi_level_eV": {"r²SCAN+rVV10": {"Cu": -2.48}}}, "free_atom": {"moment_muB": {"r²SCAN+rVV10": 1.0, "PBEsol": 1.0, "RPBE": 1.0}}, "run_times": ["r²SCAN+rVV10 relaxation of a bulk metal in the DFT code (1 atoms): 8 s on 8 vCPUs (AMD EPYC).", "r²SCAN+rVV10 relaxation of a clean slab (84 atoms): 403 s on 16 vCPUs (AMD EPYC).", "search for sites and paths on the learned potential PET-MAD-S v1.6.0 (85 atoms): 218 s on 8 vCPUs (AMD EPYC).", "r²SCAN+rVV10 single points that steer the search in the DFT code, 2 runs (85 atoms): 136 to 199 s each on 16 vCPUs (AMD EPYC, Intel Xeon).", "search for sites and paths on the learned potential PET-MAD-S v1.6.0, corrected to the DFT points so far, 2 runs (85 atoms): 544 to 661 s each on 8 vCPUs (AMD EPYC).", "r²SCAN+rVV10 points that settle a minimum, and its search for lower states, in the DFT code (85 atoms): 486 s on 16 vCPUs (AMD EPYC).", "r²SCAN+rVV10 points that settle a saddle, and its search for lower states, in the DFT code, 3 runs (85 atoms): 675 to 930 s each on 16 vCPUs (Intel Xeon).", "r²SCAN+rVV10 single point of a clean slab, with the search for lower states, in the DFT code (84 atoms): 498 s on 16 vCPUs (AMD EPYC).", "r²SCAN+rVV10 states of a free atom in the DFT code (1 atoms): 31 s on 8 vCPUs (AMD EPYC).", "r²SCAN+rVV10 single points for the adatom's vibrations in the DFT code, 3 runs (85 atoms): 285 to 599 s each on 16 vCPUs (AMD EPYC, Intel Xeon).", "PBEsol relaxation of a bulk metal in the DFT code (1 atoms): 7 s on 8 vCPUs (AMD EPYC).", "PBEsol relaxation of a clean slab, 2 runs (84 atoms): 37 to 321 s each on 16 vCPUs (AMD EPYC).", "PBEsol single point of a clean slab, with the search for lower states, in the DFT code (84 atoms): 442 s on 16 vCPUs (Intel Xeon).", "PBEsol states of a free atom in the DFT code (1 atoms): 11 s on 8 vCPUs (AMD EPYC).", "PBEsol points that settle a minimum, and its search for lower states, in the DFT code (85 atoms): 423 s on 16 vCPUs (Intel Xeon).", "PBEsol points that settle a saddle, and its search for lower states, in the DFT code, 3 runs (85 atoms): 366 to 559 s each on 16 vCPUs (AMD EPYC, Intel Xeon).", "RPBE relaxation of a bulk metal in the DFT code (1 atoms): 6 s on 8 vCPUs (AMD EPYC).", "RPBE relaxation of a clean slab, 2 runs (84 atoms): 31 to 713 s each on 16 vCPUs (AMD EPYC, Intel Xeon).", "RPBE single point of a clean slab, with the search for lower states, in the DFT code (84 atoms): 441 s on 16 vCPUs (Intel Xeon).", "RPBE states of a free atom in the DFT code (1 atoms): 11 s on 8 vCPUs (AMD EPYC).", "RPBE points that settle a minimum, and its search for lower states, in the DFT code (85 atoms): 427 s on 16 vCPUs (Intel Xeon).", "RPBE points that settle a saddle, and its search for lower states, in the DFT code, 3 runs (85 atoms): 369 to 578 s each on 16 vCPUs (AMD EPYC, Intel Xeon)."]}